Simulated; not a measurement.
{"fragment": "Al(CH3)2", "formula": "AlC2H6", "covered_by": "Ir*, 16 in the cell, or 15.6 a nm²", "face": "IrAl(110)", "about": "Part of a network of reactions for the thermal atomic layer deposition of IrAl on itself. The slab was cut from the crystal at rev-vdW-DF2's lattice (a = 3.006 Å), and is 6.5 Å thick, with its lowest 50% of atoms held and Al and Ir outermost. In rev-vdW-DF2 it had the lowest surface energy, by only 1 to 3%, of 8 endings of 5 low-index faces that aren't polar, each in its smallest cell, at chemical potentials midway between those of the film's equilibria with its two neighbouring solids. In rev-vdW-DF2's tests of this slab with Cl, CO and an adatom, a finer k-mesh than the energies' moved an energy of adsorption by up to 0.04 eV (2.2%), a wider cell (where the site was the same) by 0.02 eV (1.0%), and more held layers by 0.08 eV (4.1%), where the percentages are of those energies' mean size.", "method": "Plane-wave PAW DFT in our DFT code. rev-vdW-DF2 made the structures and vibrations, from starts that learned potentials proposed, and r²SCAN+rVV10, optB88-vdW and RPBE are single points on those structures. optB88-vdW is close kin to rev-vdW-DF2, so their agreement shows little. RPBE has no dispersion, so it binds large fragments too weakly, to the slab and to each other. A star marks what is adsorbed. Energies are electronic, with no zero-point energy unless they say so. PET-MAD ran with D3 dispersion. The slab is Al32Ir32, with its lowest 32 atoms held, in a cell of 1.02 nm² by 25 Å, with a dipole correction. Its k-mesh is 2×2 shifted for structures and 3×3 for energies, which are extrapolated from a Gaussian smearing of 0.2 eV. Each energy had a search for lower electronic states. rev-vdW-DF2's also tested for a magnet, and the other methods have spin only where it found one. In a bond or a structure the slab's atoms are marked (s) and the layer's (l), and z is from the slab's highest atom under the layer alone. Atoms count as bonded within 1.22 times the sum of their covalent radii plus 0.1 Å, and hollows of different stacking aren't told apart. Wavenumbers are with the slab held still, so by the reduced mass the stretch of a bond to one of its atoms is too low, by up to about half where that atom is much the lighter. The layer is held still too, so the stretch of a heavy atom's bond to one of its light atoms can be several times too low. The layer serves as the surface. Its atoms stay near their places in the lowest arrangement found in which all touch the slab, and none of the slab's moves by over about 1.8 Å. Each energy is taken against that layer alone. Whatever the equation names is added to the whole layer. Whether such a layer would form, or last at a process's temperature, isn't tested here.", "the_layer_alone_in_rev-vdW-DF2": {"copies_by_their_bonds": {"Ir to 1 Al and 2 Ir": 4, "Ir to 2 Al and 2 Ir": 4, "Ir to 2 Al and 1 Ir": 4, "Ir to 1 Al and 1 Ir": 4}, "contacts_of_bonding_length_between_copies": {"Ir–Ir": 44}}, "known_errors": ["Against 9 binding energies of H, O and small molecules on Ru, Rh and Ir, derived from measurements, the mean absolute error was 0.33 eV (29% of the mean size) in rev-vdW-DF2, 0.49 (43%) in r²SCAN+rVV10, 0.33 (29%) in optB88-vdW and 0.29 (25%) in RPBE. In rev-vdW-DF2, all of them were too strong. RPBE's error is mostly that of NH₃ and two alkanes, which it binds too weakly or not at all. In rev-vdW-DF2, 7 differences between them of over 0.2 eV (0.61 on average) were 25% off, and 100% had the right sign. So rev-vdW-DF2 missed our pass mark (0.2 eV and 25%, with differences under 50% off and 85% right in sign). Trends between faces are barely tested. No measured case had a halogen, a precursor or a large ligand, or was on Mo or a compound.", "In all 26 whole reactions that were checked against tabulated enthalpies (of metal halides, carbonyls and RuO₄), all four methods put the way from the gaseous precursor to the film too far uphill, by a mean 1.6 to 1.9 eV a molecule (47% to 57% of the mean size). Their spread doesn't show this error, and how it's shared among the steps is unknown.", "That check is of clean faces. Among spectators only two values were checked, water's binding among O on Ru and CO's barrier to burning among O on Rh (with 0.44 of a layer, against the measured 0.5), and the mean absolute error was 0.18 eV (20% of the mean size) in rev-vdW-DF2, 0.33 (37%) in r²SCAN+rVV10, 0.18 (21%) in optB88-vdW and 0.27 (30%) in RPBE. These are too few for a pass.", "A lower arrangement may exist. A fragment that is no step's reactant has seldom had such a start.", "Of 161 random states and tops on covered faces, a search twice as long from another seed found one lower by over 0.1 eV for 29 (18%), by 1.12 eV at most, and only a higher one for 25. It found one for 1 of the 2 that had none.", "In 14 random cases with no spin in the narrower cells, VASP's r²SCAN+rVV10 gave the saddles' heights over their two ends within 0.008 eV of this program's on average (1.0% of their mean size), and 0.04 eV at worst."], "search": "The learned potential PET-MAD relaxed 112 starts, and then 64 changes to the lowest. Another learned potential relaxed the lowest again, with more starts. DFT relaxed 6 of the proposed structures.", "reaction": "Al(solid) + 2 CH4(g) → Al(CH3)2* + H2(g)", "its_energy_eV": {"covered": {"rev-vdW-DF2": -1.02, "r²SCAN+rVV10": -1.14, "optB88-vdW": -1.16, "RPBE": -0.14, "range": "1.02 eV, 118% of their mean size (0.14 eV without RPBE)", "signs": "agree"}, "clean": {"rev-vdW-DF2": -0.48, "r²SCAN+rVV10": -0.64, "optB88-vdW": -0.54, "RPBE": 0.26}}, "rise_from_the_clean_face_eV": {"rev-vdW-DF2": -0.54, "r²SCAN+rVV10": -0.5, "optB88-vdW": -0.63, "RPBE": -0.39, "range": "0.24 eV, 47% of their mean size (0.13 eV without RPBE)", "signs": "agree"}, "in_rev-vdW-DF2": {"bonded": "Al to 3 Ir; C to 1 Ir", "bonded_on_the_clean_face": "Al to 2 Al and 2 Ir; C to 1 Ir", "bonds_to_the_slab_Å": {"Al1–Ir(l)": [2.45, 2.48, 2.6], "C2–Ir(l)": [2.18]}, "own_bonds_Å": {"Al1–C2": 2.31, "C2–H3": 1.11, "C2–H4": 1.1, "C2–H5": 1.1, "Al1–C6": 1.95, "C6–H7": 1.1, "C6–H8": 1.1, "C6–H9": 1.1}, "bader_charge_e": 1.16, "bader_charges_e": {"Al1": 2.15, "C2": -0.37, "H3": -0.01, "H4": 0.06, "H5": 0.02, "C6": -0.71, "H7": 0.01, "H8": 0.01, "H9": 0.01}, "work_function_eV": {"the_layer_alone": 5.6, "with_it": 4.99}, "wavenumbers_cm-1": "67 79 91 120 143 162 204 241 285 419 638 648 661 689 762 1171 1214 1374 1394 1398 1422 2861 2937 2958 2997 3015 3020", "structure_Å": "Al1 0.00 0.00 4.07; C2 2.00 -1.02 4.58; H3 1.99 -0.04 5.10; H4 3.06 -1.31 4.61; H5 1.45 -1.76 5.18; C6 -0.77 0.21 5.85; H7 -1.79 0.62 5.76; H8 -0.18 0.90 6.47; H9 -0.83 -0.75 6.38; Ir(l) 0.40 1.51 2.18; Ir(l) -1.02 -1.16 2.13; Ir(l) 1.65 -1.15 2.43"}, "doubts": ["Some of these results are doubtful; see the notes after them."], "notes_on_the_results": {"doubts": ["In rev-vdW-DF2 2 of 6 starts of Al(CH3)2* didn't stay as they were. The lowest of those became Al(CH3)* + CH3*, 0.53 eV below the given state, which may be short-lived."]}, "run_times": ["a search for a fragment's layers with the learned potential PET-MAD (84 atoms): 1,103 s on 16 vCPUs (AMD EPYC).", "anneals by molecular dynamics, and relaxations with a learned potential, and not DFT (80 atoms): 140 s on one shared H100.", "relaxations with a learned potential, and not DFT, 2 runs (80 to 89 atoms): 1 to 13 s each on one shared H100.", "rev-vdW-DF2 relaxation of a slab in our DFT code, 9 runs (80 to 89 atoms): 116 to 762 s each on 16 vCPUs (AMD EPYC, Intel Xeon).", "rev-vdW-DF2 single point on a slab in our DFT code, with a search for lower electronic states, 4 runs (80 to 89 atoms): 41 to 529 s each on 16 vCPUs (AMD EPYC, Intel Xeon).", "a search for a fragment's poses with the learned potential PET-MAD (89 atoms): 609 s on 16 vCPUs (Intel Xeon).", "r²SCAN+rVV10 single point on a slab in our DFT code, with a search for lower electronic states, 2 runs (80 to 89 atoms): 112 to 207 s each on 16 vCPUs (AMD EPYC, Intel Xeon).", "optB88-vdW single point on a slab in our DFT code, with a search for lower electronic states, 2 runs (80 to 89 atoms): 106 to 170 s each on 16 vCPUs (Intel Xeon).", "RPBE single point on a slab in our DFT code, with a search for lower electronic states, 2 runs (80 to 89 atoms): 33 to 39 s each on 16 vCPUs (AMD EPYC).", "rev-vdW-DF2 force constants of an adsorbate by finite differences in our DFT code, 2 runs (89 atoms): 540 to 811 s each on 16 vCPUs (Intel Xeon)."]}